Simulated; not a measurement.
{"material": "amorphous Al₇₀Si₂₀Sc₁₀ oxide", "family": "silicate, aluminate and oxynitride glasses", "design": {"Al": 70, "Mg": 0, "Sr": 0, "La": 0, "Y": 0, "Sc": 10, "Ta": 0, "Ti": 0, "nitrogen": 0}, "nominal_atomic_percent": {"Al": 26.92, "Si": 7.69, "Sc": 3.85, "O": 61.54}, "method": "A learned potential (a NEP fitted to r²SCAN) cooled 16 melts of about 399 atoms from 3420 K at 7 K/ps in LAMMPS. Anions were kept from pairing in the melts, and any percentage of N in the name is of the anions. The densities and neighbours are the potential's, at 300 K, over the 16 that stayed amorphous. The mean coordination counts the anions around a cation, which lie within 2.4 Å of Al, 2.75 Å of Sc and 2.1 Å of Si. The neighbours are counted in the same way. The rest are means over small cells, which the potential quenched faster. r²SCAN in the DFT code relaxed the atoms without spin, in a cell whose volume the potential had set, and HSE06 was run on the result. A gap lies between a cell's highest filled and lowest empty levels at Γ, so tail and defect states count. The formation energy is from the elements' crystals and O₂ and N₂ molecules, with no correction. The quench is many orders of magnitude faster than any real melt's, and the glass has no hydrogen or pores, so a deposited film may be denser or lighter. This composition may crystallise or unmix when it is really melted.", "check_against_measurements": {"summary": "This method's density was compared with 56 measurements on bulk silicate, aluminate and oxynitride glasses, of which 23 were new after the potential's last refit. It was 4% low on average and 11% low at worst, in the only glass with Ta, and a change between two glasses was off by 3.7% (root mean square). Only one glass had Ti, and every one with nitrogen also had Mg, Sr, Sc, Y or La. The number density is the same quantity over the known mean mass, so it has the same errors. No deposited film was compared, and nor was any gap, formation energy or coordination number.", "properties": {"density": {"bar": "met", "least_change_taken_as_resolved": "8%"}, "number density": {"bar": "met", "least_change_taken_as_resolved": "8%"}}}, "density_g_per_cm3": {"mean": 2.871, "standard_error": 0.008}, "atoms_per_nm3": {"mean": 82.329, "standard_error": 0.227}, "mean_coordination": {"mean": 4.49, "standard_error": 0.009}, "formation_energy_ev_per_atom": {"mean": -3.127, "standard_error": 0.004}, "r2scan_gap_ev": {"mean": 4.321, "standard_error": 0.127}, "hse06_gap_ev": {"mean": 5.448, "standard_error": 0.133}, "each_glass_density_g_per_cm3": [2.901, 2.935, 2.866, 2.863, 2.842, 2.841, 2.893, 2.875, 2.89, 2.897, 2.844, 2.877, 2.882, 2.868, 2.796, 2.86], "neighbours": {"Al": {"O": {"number": 4.439, "distance_angstrom": 1.823}}, "Sc": {"O": {"number": 5.804, "distance_angstrom": 2.171}}, "Si": {"O": {"number": 4.016, "distance_angstrom": 1.635}}}, "small_cells": {"asked": 6, "relaxed": 6, "with_hse06": 6, "whose_relaxation_ended_early": 0, "with_crystalline_order": 0}, "run_times": ["a learned potential's quench at 7 K/ps in LAMMPS, 4 melts to a run, 4 runs (398 to 400 atoms): 3,684 to 3,747 s each on 4 vCPUs (AMD EPYC).", "a learned potential's quench of 6 small cells in LAMMPS (78 atoms): 180 s on 4 vCPUs (AMD EPYC).", "r²SCAN relaxation, 6 runs (78 atoms): 26 to 85 s each on 16 vCPUs (Intel Xeon).", "r²SCAN single point, 6 runs (78 atoms): 11 to 19 s each on 16 vCPUs (Intel Xeon).", "HSE06 single point, 6 runs (78 atoms): 15 to 27 s each on 16 vCPUs (AMD EPYC, Intel Xeon)."]}